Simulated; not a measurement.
{"formula": "Sr2Cu4AgAs3", "space_group": "P-4m2", "property": "band gap", "method": {"name": "HSE06, without phonons or spin–orbit coupling", "program": "dft", "known_error": "In our tests HSE06 closed several narrow gaps, of up to 0.3 eV, and an optical one of 0.75 eV. A zero can also be false where the real crystal has a lower symmetry."}, "structure": {"cell": {"a": 4.293, "c": 10.169}, "sites": [["Sr", "2g", 0, 0.5, 0.2412], ["Cu", "1a", 0, 0, 0], ["Cu", "1b", 0.5, 0.5, 0], ["Cu", "2g", 0, 0.5, 0.6327], ["Ag", "1c", 0.5, 0.5, 0.5], ["As", "1d", 0, 0, 0.5], ["As", "2g", 0, 0.5, 0.8687]], "relaxed_in": "r²SCAN", "starting_structure": "a calculated one from the Alexandria database"}, "values": {"band_gap_eV": 0.0}, "ground_state": {"method": "r²SCAN", "program": "dft", "energy_above_hull_meV_per_atom": 56, "band_gap_eV": 0.0, "magnetic_order": "none"}, "run_times": {"this_property": ["HSE06 single point with band energies (10 atoms, 147 k-points, bands at 6 k-points): 56 s on 16 vCPUs (AMD EPYC)."]}}